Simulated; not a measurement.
{"formula": "LiTlUSe3", "space_group": "Cmcm", "property": "electric field gradients and quadrupole couplings", "method": {"name": "r²SCAN+rVV10", "program": "dft", "known_error": "In our tests on 74 crystals, none a known magnet or with a U, 83 quadrupole couplings lay typically 10% from the measured ones, but small ones can be far off, and in four salts with nearly degenerate d orbitals Fe's Mössbauer splittings were mostly 1.6 to 3 times too large."}, "notes": ["The gradients are for atoms at rest. Vzz is the tensor's principal value of largest size. A coupling is the size of eQVzz/h, for the isotope's tabulated quadrupole moment Q (Stone, IAEA, INDC(NDS)-0833, 2021). A site's number counts its element's sites in the structure's order.", "Spin–orbit coupling is left out, which can move the gradients at and beside Tl and U. In our tests it moved some heavy elements' by next to nothing, and Bi's in Bi₂Se₃ by over half.", "We haven't compared a gradient at Tl with measurement, so the known error doesn't cover it.", "The gradients are those of the magnetic state, whose order, uneven filling of the orbitals or slight distortion can give a site a gradient or an asymmetry that the structure's symmetry forbids. Where it makes a site's atoms differ, the largest is given. An NQR line leaves out the hyperfine field of that order, which would split it.", "The remaining notes are on the crystal's structure and ground state.", "A partly filled 5f shell has several states in r²SCAN, and a calculation can end in one that is up to 0.1 eV per atom above the lowest, with another gap and another ranking of the magnetic orders.", "The ground state's moments on uranium are the spins alone, without the orbital moments that spin–orbit coupling brings. The real moments on uranium, and their order, may be quite different, or they may vanish.", "r²SCAN puts the filled 5f levels of uranium too high and the empty ones too low, so the real gap may be much wider than r²SCAN's.", "With spin–orbit coupling a gap in r²SCAN+rVV10 is usually too narrow, so it needn't be nearer the real one than the gap without.", "r²SCAN+rVV10 can choose the wrong magnetic order, or give one to a crystal that really has none."], "caution": "The crystal's structure or ground state is in some doubt; see the notes after the results.", "structure": {"cell": {"a": 4.239, "b": 13.754, "c": 10.988}, "sites": [["Li", "4c", 0, 0.456, 0.25], ["Tl", "4c", 0, 0.7378, 0.25], ["U", "4a", 0, 0, 0], ["Se", "4c", 0, 0.0585, 0.25], ["Se", "8f", 0, 0.3684, 0.0494]], "relaxed_in": "r²SCAN+rVV10", "starting_structure": "a calculated one from the Open Quantum Materials Database"}, "values": {"sites": {"Li": {"Vzz_1e21_V_per_m2": -0.062, "asymmetry": 0.55, "Vzz_axis": "along c", "isotope": "7Li", "quadrupole_coupling_size_MHz": 0.06, "highest_NQR_line_MHz": 0.032}, "Tl": {"Vzz_1e21_V_per_m2": 4.23, "asymmetry": 0.37}, "U": {"Vzz_1e21_V_per_m2": null}, "Se1": {"Vzz_1e21_V_per_m2": -3.07, "asymmetry": 0.62}, "Se2": {"Vzz_1e21_V_per_m2": 3.12, "asymmetry": 0.65}}}, "ground_state": {"method": "r²SCAN+rVV10", "program": "dft", "energy_above_hull_meV_per_atom": 16, "magnetic_order": "antiferromagnetic"}, "notes_on_the_results": {"notes": ["In 10²¹ V/m², Vzz comes out as −10.5 (asymmetry 0.61) at U. That isn't given as a value, since the f shell may be partly filled, and this calculation can't be relied on for which of its orbitals are filled.", "The remaining notes are on the crystal's structure and ground state.", "In its magnetic order, a distortion shifts atoms by up to 0.02 Å, which is averaged out in the structure that is given.", "The ground state's band edges weren't searched for again with spin–orbit coupling, so its gap with that may be too wide."]}, "run_times": {"this_property": ["r²SCAN+rVV10 single point with electric field gradients, with its SCF unconverged (24 atoms, 144 k-points, spin-polarised): 10 min on 16 vCPUs (Intel Xeon).", "r²SCAN+rVV10 single point with electric field gradients (24 atoms, 144 k-points, spin-polarised): 16 min on 32 vCPUs (Intel Xeon).", "Together these used 11 vCPU-hours."]}}